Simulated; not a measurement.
{"formula": "Pu2Ni2Sn", "space_group": "P4/mbm", "property": "a calculation that gave no result", "of": {"calculation": "a vacancy", "settings": {"element": "Ni"}}, "method": {"name": "a vacancy, for the crystal as relaxed in r²SCAN", "program": "dft"}, "notes": ["The remaining notes are on the crystal's structure and ground state.", "A partly filled 5f shell has several states in r²SCAN, and a calculation can end in one that is up to 0.1 eV per atom above the lowest, with another gap and another ranking of the magnetic orders. In our tests, r²SCAN's volumes for metals with moments on plutonium ran from 6% too small to 10% too large.", "The ground state's moments on plutonium are the spins alone, without the orbital moments that spin–orbit coupling brings. The real moments on plutonium, and their order, may be quite different, and in many such metals they vanish.", "DFT can miss strong correlation in the 5f bands of plutonium, so the real states at the Fermi level may be quite different.", "r²SCAN can give a metal moments that are too large, or that the real one lacks, and can choose the wrong order."], "caution": "The crystal's structure or ground state is in some doubt; see the notes after the results.", "structure": {"cell": {"a": 7.341, "c": 3.679}, "sites": [["Pu", "4g", 0.1785, 0.6785, 0], ["Ni", "4h", 0.3787, 0.8787, 0.5], ["Sn", "2b", 0, 0, 0.5]], "relaxed_in": "r²SCAN", "starting_structure": "a calculated one from the Materials Project"}, "ground_state": {"method": "r²SCAN", "program": "dft", "energy_above_hull_meV_per_atom": 33, "magnetic_order": "antiferromagnetic"}, "notes_on_the_results": {"notes": ["The calculation didn't finish.", "The remaining notes are on the crystal's structure and ground state.", "Learned potentials relaxed some other structures of this formula and put them higher, and DFT didn't calculate them, so one may still be lower.", "In its magnetic order, a distortion shifts atoms by up to 0.03 Å, which is averaged out in the structure that is given."]}, "run_times": {"this_calculation": ["The learned potential PET-OMat, relaxations of a supercell with a vacancy (59 atoms, 1 defect position): 33 s on 16 vCPUs (AMD EPYC).", "r²SCAN relaxation in a fixed cell, with its SCF unconverged (59 atoms, 16 k-points, spin-polarised): 51 min on 16 vCPUs (Intel Xeon).", "r²SCAN relaxation in a fixed cell, out of memory (59 atoms, 16 k-points, spin-polarised): 7 s on 32 vCPUs (AMD EPYC).", "r²SCAN relaxation in a fixed cell, unfinished (59 atoms, 16 k-points, spin-polarised): 5.0 h on 16 vCPUs (Intel Xeon).", "r²SCAN single point (20 atoms, 384 k-points, spin-polarised): 4.0 min on 16 vCPUs (Intel Xeon).", "r²SCAN single point (20 atoms, 48 k-points, spin-polarised): 1.9 min on 4 vCPUs (AMD EPYC).", "Together these used 95 vCPU-hours."]}}